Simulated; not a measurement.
{"series": "MoH2Cp2* → MoH2(Cp)* + (Cp)* (Cp is cyclopentadienyl, C5H5) on Mo(321)", "what_changes": "the layer that covers the face", "about": "These values are gathered from the members' own records, and the series may have further members that aren't given here. A pair of members is compared in the methods that have both. The methods disagree on it if two put it in opposite orders, each by more than any stated margin, and it's otherwise too close to tell if one is within that margin. Signs are counted likewise. A percentage is null where the mean size is within the margin. Agreement between methods doesn't show that they're right.", "quantities": [{"quantity": "the top above the free molecule, in eV", "methods_and_checks": ["Plane-wave PAW DFT. rev-vdW-DF2 made the structures and vibrations, from starts that learned potentials proposed, and r²SCAN+rVV10, optB88-vdW and RPBE are single points on those structures. optB88-vdW is close kin to rev-vdW-DF2, so their agreement shows little. RPBE has no dispersion, so it binds large fragments too weakly, to the slab and to each other. A star marks what is adsorbed. Energies are electronic, with no zero-point energy unless they say so. PET-MAD ran with D3 dispersion. A covered cell keeps its whole layer, and no barrier to getting through that is counted. Against 15 barriers of small molecules on Ru, Rh, Ir and NiAl, derived from measurements (three are those of functionals that match molecular beams, one of them RPBE), the mean absolute error was 0.41 eV (46% of the mean size) in rev-vdW-DF2, 0.50 (55%) in r²SCAN+rVV10, 0.35 (39%) in optB88-vdW and 0.16 (18%) in RPBE. On average rev-vdW-DF2 put the 7 from the gas 0.56 eV (77%) too low, the 5 splittings on the surface 0.29 eV (31%) too low and the 3 recombinations 0.28 eV (22%) too high. In rev-vdW-DF2, 29 differences between them of over 0.2 eV (0.87 on average) were 58% off, and 86% had the right sign. So rev-vdW-DF2 missed our pass mark (0.2 eV and 25%, with differences under 50% off and 85% right in sign). RPBE met it. Trends between faces are barely tested. No measured case had a halogen, a precursor or a large ligand, or was on Mo or a silicide. That check is of clean faces. Among spectators only two values were checked, water's binding among O on Ru and CO's barrier to burning among O on Rh (with 0.44 of a layer, against the measured 0.5), and the mean absolute error was 0.18 eV (20% of the mean size) in rev-vdW-DF2, 0.33 (37%) in r²SCAN+rVV10, 0.18 (21%) in optB88-vdW and 0.27 (30%) in RPBE. These are too few for a pass."], "members": [{"member": "none", "rev-vdW-DF2": -4.54, "r²SCAN+rVV10": -5.06, "optB88-vdW": -4.33, "RPBE": -2.25}, {"member": "(Cp)*, 3 in the cell, or 1.8 a nm² (Cp is cyclopentadienyl, C5H5)", "note": "Its own record lists doubts.", "rev-vdW-DF2": -2.84, "r²SCAN+rVV10": -3.29, "optB88-vdW": -2.68, "RPBE": 0.09}, {"member": "CO*, 11 in the cell, or 6.6 a nm²", "note": "Its own record lists doubts.", "rev-vdW-DF2": -3.08, "r²SCAN+rVV10": -3.24, "optB88-vdW": -2.97, "RPBE": -0.29}, {"member": "H*, 18 in the cell, or 10.8 a nm²", "note": "Its own record lists doubts.", "rev-vdW-DF2": -3.11, "r²SCAN+rVV10": -3.49, "optB88-vdW": -2.66, "RPBE": -0.33}, {"member": "NH*, 18 in the cell, or 10.8 a nm²", "note": "The Mo–C distance is already 2.87 Å in the minimum before this saddle, which is past what counts as a bond. Its own record lists doubts.", "r²SCAN+rVV10": -1.25, "optB88-vdW": -0.43, "RPBE": 2.18}, {"member": "O*, 18 in the cell, or 10.8 a nm²", "note": "Its own record lists doubts.", "rev-vdW-DF2": -2.07, "r²SCAN+rVV10": -2.47, "optB88-vdW": -2.0, "RPBE": 0.39}]}]}